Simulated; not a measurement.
{"formula": "LuB2", "space_group": "P6/mmm", "property": "orbital make-up of the electronic states", "method": {"name": "r²SCAN, with Löwdin's projections of the states", "program": "our DFT code", "known_error": "In our tests on 61 crystals, our DFT code and VASP agreed within 0.05 eV on a centre and 1 point on a share nine times in ten, but another choice of orbitals often changes a share by 10 to 60% of itself, and typically moves a centre by 0.1 eV, or by 0.3 for an early metal's d and 0.7 for a metal's p."}, "notes": ["Our DFT code projects the states on free atoms' orbitals, made orthogonal by Löwdin's method, and our own script averages over energy, so counts and shares are approximate.", "A shell's centre is the mean energy of the middle 80% of its filled states, over all its element's atoms, and its marks are the means around their 10% and 90% points. Its count includes its share of the bonds, so a formally empty shell has one too.", "Energies are from the Fermi level, and states are counted down to −12 eV, or −17 for Lu 5d and B 2p. A shell may have gaps between its marks, so its centre is a mean and needn't be a level. Weight in a distant band can pull a mark far out, and the centre too.", "Densities of states are of both spins, and are converged to about 5%, except beside narrow peaks and in dips. Those at the Fermi level are averaged over about 0.1 eV, so beside a steep edge they take in its tail.", "The rest of the states lies in shells that aren't named, such as most elements' outer s, or in no orbital, as between the atoms. Most metals' empty p shells aren't projected on, so their neighbours' counts and shares take in part of that weight.", "The d shell of Lu is wide enough to take in part of the neighbours' states, so its weight in the filled states and at the Fermi level can be too high.", "r²SCAN puts Lu's filled 4f levels too high, so their centre is too shallow.", "These states are calculated without spin–orbit coupling, which would split Lu 4f."], "structure": {"cell": {"a": 3.23, "c": 3.691}, "sites": [["Lu", "1a", 0, 0, 0], ["B", "2d", "1/3", "2/3", 0.5]], "relaxed_in": "r²SCAN", "starting_structure": "a measured one from the Crystallography Open Database"}, "values": {"filled_shells": {"Lu 5d": {"electrons_per_atom": 2.1, "centre_eV": -3.42, "lower_mark_eV": -9.1, "upper_mark_eV": -0.5}, "Lu 4f": {"electrons_per_atom": 14.0, "centre_eV": -3.75, "lower_mark_eV": -3.9, "upper_mark_eV": -3.6}, "B 2p": {"electrons_per_atom": 2.4, "centre_eV": -3.41, "lower_mark_eV": -7.8, "upper_mark_eV": -1.1}}, "states_at_the_fermi_level_per_eV_per_atom": 0.26, "mean_states_per_eV_per_atom_in_ranges_from_the_fermi_level": {"−1.5 to 0 eV": 0.33, "−0.3 to 0 eV": 0.26, "0 to 0.3 eV": 0.26, "0 to 1.5 eV": 0.19}, "shares_at_the_fermi_level_percent": {"Lu 5d": 63, "B 2p": 32, "Lu 4f": 1, "the rest": 3}, "states_at_the_fermi_level_per_eV_per_atom_of_its_element": {"Lu 5d": 0.5, "Lu 4f": 0.011, "B 2p": 0.13}}, "ground_state": {"method": "r²SCAN", "program": "our DFT code", "energy_above_hull_meV_per_atom": 0, "magnetic_order": "none"}, "notes_on_the_results": {"notes": ["Within 1.5 eV of the Fermi level the density of states, per eV and atom and averaged over about 0.1 eV, is highest (0.48) at −1.25 eV. Within 1.5 eV of the Fermi level it is lowest (0.085) at the upper end of that range."]}, "run_times": {"this_property": ["Our DFT code, r²SCAN single point with density of states (3 atoms, 1,690 k-points, 9,522-point k-mesh for the density of states): 9 s on 4 vCPUs (AMD EPYC)."]}}